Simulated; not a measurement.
{"material": "A free film of polar orthorhombic (Pca2₁) ZrO2 with (011) faces, 8 layers of cations thick, at its crystal's own lattice, with 2 × (F⁻ added on the polarisation's positive face and O replaced by F on its negative one) in the cell", "series": ["A free film of polar orthorhombic (Pca2₁) ZrO2 with (011) faces, 8 layers of cations thick, at its crystal's own lattice. What changes is what cancels the polarisation's bound charge.", "A free film of polar orthorhombic (Pca2₁) ZrO2 with (011) faces, 8 layers of cations thick, at its crystal's own lattice, with n × (F⁻ added on the polarisation's positive face and O replaced by F on its negative one) in the cell. What changes is the number n.", "A free film of a compound in the phase polar orthorhombic (Pca2₁) with (011) faces, 8 layers of cations thick, at its crystal's own lattice, with 2 × (F⁻ added on the polarisation's positive face and O replaced by F on its negative one) in the cell. What changes is the compound."], "method": "Plane-wave PAW DFT in VASP 6.6.1, with static nuclei and a 600 eV cutoff, on a neutral periodic film of Zr16O30F4 with 14 Å of vacuum and a dipole correction. It was cut from the crystal's r²SCAN+rVV10 structure (indexed on a cell of 5.273, 5.062 and 5.085 Å at 90.0°, 90.0° and 90.0°), with a face of 5.273 × 7.175 Å at 90.0°. Energies are on a 2×1 k-mesh that is shifted off Γ. Levels are on a 2×2 one with Γ, which can miss a band's edge, and so are HSE06's energies, as differences from r²SCAN+rVV10's. One-shot HSE06 is HSE06's energy and levels on r²SCAN+rVV10's orbitals, without self-consistency. There is no vibrational energy, substrate or electrode. The learned potential PET-MAD, with an electrostatic term of ours, relaxed 1233 arrangements of a face on 2 cuts of the crystal, with the inside held, and then 59 whole films. It also relaxed 3 starts made from the forms that like films take at another thickness or strain, in a smaller cell or in a like compound. With steps from PET-MAD, r²SCAN+rVV10 relaxed 8 structures, and this is the lowest that keeps the phase. The others ended +0.01, +0.05, +0.14, +0.22, +0.23, +0.34 and -0.37 eV from it. No larger cell was searched, and no other phase unless this film or a like one fell into it. Every atom was free, with no symmetry. The other functionals' values are single points on that structure and on its crystal's. By our own marks, a film keeps its phase if at most a twentieth of its middle layers' bonds break, as few are new, and as vectors they lie within 0.35 Å of the crystal's on average. A bond that moves by over 1.2 Å counts as broken.", "known_errors": ["We have no measured energy for this sort of ending.", "The crystals' ionisation energies in HSE06, one-shot or self-consistent, against 9 from photoemission on oxides and GaN: 7% off on average (our mark is 10%), and 3 are too large in size; the changes between them are 71% off (mark 50%), and 24 of 27 go the right way. This missed our marks.", "A search with twice the effort, from another seed, found a lower form, by over 0.02 J/m², in 3 of 34 films with an ending or moved ions that keep their phase. The largest gain was 0.09 J/m², or 8% of their mean surface energy.", "The records give the forms so found, but a film with no such start may have missed as much.", "In PBEsol, Quantum ESPRESSO's energies for each area differ from VASP's by 1.1% on average, in 82 of our bare films.", "On average over the 319 of our bare ZrO2 films that had both, one-shot HSE06 differs from self-consistent HSE06 by 0.2% in the energy for each area, +0.05 eV (+0.6%) in the ionisation energy and +0.12 eV (+2.4%) in the gap."], "doubts": ["Some of these results are doubtful; see the notes after them."], "thickness_at_the_crystal's_density_nm": 1.43, "r²SCAN+rVV10_phase": "Of the 81 bonds that its middle has as cut, it has broken 1, and it has made 1 new. As vectors they lie 0.28 Å from the crystal's. The coordination there is 6.7. So it keeps its phase. It is only metastable, as another film that was found lies 0.37 eV a cell (23 meV per cation) lower in r²SCAN+rVV10, at the same lattice. Of the 81 bonds that that one's middle has as cut, it has broken 14, and it has made 3 new. As vectors they lie 0.55 Å from the crystal's. The coordination there is 6.3. So it has left its phase, as it was cut. Of the compound's crystals that we calculated, each turned and strained to fit, the nearest to its middle is monoclinic (P2₁/c), with the atoms a root-mean-square 0.28 Å off, and the next is non-polar orthorhombic (Pbcn), at 0.31 Å. That is no close fit.", "energies": {"about": "The film's energy over that of its crystal and the gases, for the area of its two faces, so it's their mean. The cell takes up 4 HF and gives off 2 H2O, as free molecules at 0 K.", "excess_energy_J_per_m2": {"r²SCAN+rVV10": 0.717, "r²SCAN": 0.54, "PBEsol": 0.558, "LDA": 0.638, "one-shot HSE06": 0.565, "HSE06": 0.562, "spread_as_percent_of_the_main_value": 25}, "the_compound's_usual_phase": "monoclinic (P2₁/c)", "the_film's_energy_over_that_phase's_crystal_and_the_gases_meV_per_cation": {"r²SCAN+rVV10": 246.3, "r²SCAN": 209.3, "PBEsol": 216.9, "LDA": 228.5, "one-shot HSE06": 229.1, "HSE06": 228.6}, "its_own_crystal's_part_of_that_meV_per_cation": {"r²SCAN+rVV10": 34.8, "r²SCAN": 50.0, "PBEsol": 52.3, "LDA": 40.1, "one-shot HSE06": 62.4, "HSE06": 62.7}, "energy_of_the_change_from_the_bare_film_eV": {"for": "each pair of charges", "r²SCAN+rVV10": -2.882, "r²SCAN": -2.717, "PBEsol": -2.398, "LDA": -2.748, "one-shot HSE06": -2.367, "HSE06": -2.369, "methods_agree_on_the_sign": "yes"}}, "r²SCAN+rVV10_stress": {"about": "The film's stress beyond its crystal's, as the mean of its two faces. It's positive where a face would shrink, and x is along the cell's first axis.", "excess_stress_N_per_m": {"xx": -1.16, "yy": 4.77, "xy": -0.14}}, "r²SCAN+rVV10_polarisation": {"the_crystal's_bound_charge_by_formal_charges": "0.91 e on each face of the cell (39 μC/cm²), positive on the bottom", "opposite_charge_of_the_moved_ions_e": 2}, "levels_eV": {"the_top's_vacuum_over_the_bottom's": {"r²SCAN+rVV10": -0.23, "r²SCAN": -0.24, "PBEsol": -0.22, "LDA": -0.22, "HSE06": -0.28}, "about_the_edges": "Against the vacuum beside each face. The film's own edges are its last filled and first empty levels, wherever in the film they lie. The crystal's edges are those of the bulk, placed by the mean potential at the middle layers' cations, so they leave out surface states and confinement.", "the_film's_own_edges": {"r²SCAN+rVV10": {"top": {"ionisation_energy": 6.17, "electron_affinity": 2.34}, "bottom": {"ionisation_energy": 6.41, "electron_affinity": 2.58}, "gap": 3.83}, "one-shot HSE06": {"top": {"ionisation_energy": 6.88, "electron_affinity": 1.88}, "bottom": {"ionisation_energy": 7.12, "electron_affinity": 2.12}, "gap": 5.0}, "HSE06": {"top": {"ionisation_energy": 6.75, "electron_affinity": 1.95}, "bottom": {"ionisation_energy": 7.03, "electron_affinity": 2.22}, "gap": 4.8}}, "the_crystal's_edges": {"r²SCAN+rVV10": {"top": {"ionisation_energy": 6.29, "electron_affinity": 1.91}, "bottom": {"ionisation_energy": 6.53, "electron_affinity": 2.15}, "gap": 4.38}, "one-shot HSE06": {"top": {"ionisation_energy": 7.04, "electron_affinity": 1.43}, "bottom": {"ionisation_energy": 7.28, "electron_affinity": 1.67}, "gap": 5.61}, "HSE06": {"top": {"ionisation_energy": 6.94, "electron_affinity": 1.44}, "bottom": {"ionisation_energy": 7.22, "electron_affinity": 1.71}, "gap": 5.5}}, "change_in_the_crystal's_ionisation_energy_from_the_bare_film_as_the_faces'_mean": {"r²SCAN+rVV10": 0.22, "one-shot HSE06": 0.22, "HSE06": 0.19, "methods_agree_on_the_sign": "yes"}}, "r²SCAN+rVV10_structure": {"about": "Coordinations are Hoppe's effective ones, with their weighted bond lengths. An anion's charge is Bader's, with its hydrogens'. A face's anions are those down to 1.2 Å under its outer layer of cations.", "space_group_within_0.05_A": "P1", "its_cut_leaves_two_like_faces": false, "the_crystal": {"coordination": 6.8, "bond_A": 2.148, "bader_charge_e": 2.68, "anions": ["4 O on 3 cations at 2.12 Å, -1.33 e", "4 O on 4 cations at 2.19 Å, -1.35 e"]}, "layers_of_cations_from_the_top": {"coordination": [5.2, 6.8, 6.5, 6.6, 6.9, 6.8, 6.7, 5.6], "bond_A": [2.087, 2.146, 2.141, 2.146, 2.167, 2.154, 2.152, 2.089], "bader_charge_e": [2.63, 2.7, 2.68, 2.68, 2.68, 2.67, 2.68, 2.66]}, "spacings_between_them_A": [1.561, 1.968, 1.822, 1.723, 1.716, 1.807, 1.561], "their_changes_from_the_crystal's_percent": [-12.9, 9.7, 1.6, -4.0, -4.3, 0.8, -13.0], "each_face's_anions_and_any_foreign_ones_inside": {"top": ["1 F on 2 cations at 2.20 Å, -0.79 e", "1 O on 2 cations at 2.02 Å, -1.26 e", "3 O on 3 cations at 2.13 Å, -1.31 e"], "bottom": ["2 F on 2 cations at 2.22 Å, -0.79 e", "3 O on 3 cations at 2.13 Å, -1.29 e"], "inside": ["1 F on 3 cations at 2.29 Å, -0.82 e"]}, "cell_A": [[5.273, 0.0, 0.0], [0.0, 7.175, 0.0], [0.0, 0.0, 27.9]], "fractional_positions": {"O": "0.4503 0.9793 0.7496; 0.2845 0.5048 0.7330; 0.7516 0.4617 0.7239; 0.1383 0.2111 0.6853; 0.2474 0.7589 0.6681; 0.6493 0.1441 0.6644; 0.7450 0.7151 0.6555; 0.3781 0.4601 0.6252; 0.2621 0.0102 0.6028; 0.7648 0.9677 0.5902; 0.1204 0.7092 0.5622; 0.6250 0.6171 0.5408; 0.2395 0.2681 0.5400; 0.7414 0.2283 0.5289; 0.3992 0.9529 0.5053; 0.8948 0.8474 0.4784; 0.2541 0.5168 0.4748; 0.7594 0.4675 0.4617; 0.0966 0.1747 0.4505; 0.6062 0.0700 0.4197; 0.2582 0.7663 0.4120; 0.7453 0.7148 0.3983; 0.3931 0.3847 0.3926; 0.8949 0.3088 0.3584; 0.2381 0.0158 0.3478; 0.1178 0.6244 0.3354; 0.7479 0.9666 0.3334; 0.6006 0.5274 0.3087; 0.2422 0.2656 0.2820; 0.7738 0.2181 0.2672", "F": "0.8980 0.8701 0.7275; 0.8821 0.3895 0.6068; 0.3732 0.8657 0.2718; 0.9318 0.7422 0.2504", "Zr": "0.4724 0.2354 0.7218; 0.5314 0.7260 0.7197; 0.0393 0.4984 0.6749; 0.9729 0.9726 0.6546; 0.4643 0.7388 0.5965; 0.5204 0.2275 0.5920; 0.0376 0.0004 0.5316; 0.9735 0.4837 0.5262; 0.4666 0.2469 0.4683; 0.5357 0.7332 0.4661; 0.0398 0.4980 0.4065; 0.9639 0.9798 0.4048; 0.4678 0.7528 0.3454; 0.5254 0.2351 0.3363; 0.9537 0.4689 0.2856; 0.0279 0.0178 0.2843"}}, "notes_on_the_results": {"doubts": ["By formal charges, the crystal's polarisation and any moved ions leave over 11 μC/cm² on each face. So its energy and stress include those of the field and the changed polarisation throughout it, and aren't its faces' own.", "The bare film that its change counts from is only metastable, 0.37 J/m² over one that has left the phase, in r²SCAN+rVV10.", "It seems to have split into two opposed polar domains, so no shift is given.", "No barrier towards the lower film was calculated, so this one may only rest on a shoulder on the way there."]}, "run_times": ["a crystal's r²SCAN+rVV10 relaxation in VASP, with steps from PET-MAD, 10 runs (12 to 24 atoms): 274 to 1,537 s each on 16 vCPUs (AMD EPYC, Intel Xeon).", "a search of the faces with the learned potential PET-MAD, 6 runs (48 to 50 atoms): 219 to 657 s each on 16 vCPUs (AMD EPYC, Intel Xeon).", "a film's r²SCAN+rVV10 relaxation in VASP, with steps from PET-MAD, 15 runs (48 to 50 atoms): 534 to 2,291 s each on 16 vCPUs (AMD EPYC, Intel Xeon).", "relaxations with the learned potential PET-MAD, 5 runs (48 to 50 atoms): 40 to 81 s each on 8 vCPUs (AMD EPYC, Intel Xeon).", "a film's single points in VASP, in r²SCAN+rVV10, r²SCAN, PBEsol and the LDA, with Bader's charges by critic2, 2 runs (48 to 50 atoms): 558 to 622 s each on 16 vCPUs (Intel Xeon).", "a film's one-shot HSE06 single point in VASP, after one in r²SCAN+rVV10, 2 runs (48 to 50 atoms): 748 to 1,113 s each on 16 vCPUs (AMD EPYC).", "a film's HSE06 single point in VASP, after one in r²SCAN+rVV10, 2 runs (48 to 50 atoms): 5,758 to 6,086 s each on 32 vCPUs (AMD EPYC).", "a crystal's single points in VASP, in r²SCAN+rVV10, r²SCAN, PBEsol and the LDA, with Bader's charges by critic2 (12 atoms): 174 s on 8 vCPUs (AMD EPYC).", "a crystal's one-shot HSE06 single point in VASP, after one in r²SCAN+rVV10, 3 runs (12 atoms): 171 to 197 s each on 8 vCPUs (AMD EPYC).", "a crystal's HSE06 single point in VASP, after one in r²SCAN+rVV10, 3 runs (12 atoms): 850 to 1,197 s each on 32 vCPUs (AMD EPYC).", "a crystal's single points in VASP, in r²SCAN+rVV10, r²SCAN, PBEsol and the LDA, with Bader's charges by critic2, 2 runs (12 atoms): 179 to 240 s each on 16 vCPUs (AMD EPYC).", "a crystal's r²SCAN+rVV10 relaxation in VASP, with steps from PET-MAD, 2 runs (12 atoms): 330 to 446 s each on 8 vCPUs (Intel Xeon).", "a molecule's r²SCAN+rVV10 relaxation in VASP, and its single points in the other functionals, 2 runs (2 to 3 atoms): 457 to 496 s each on 16 vCPUs (AMD EPYC)."]}